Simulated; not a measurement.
{"formula": "CaCrRhP2", "space_group": "I-4m2", "property": "magnetic ground state among collinear orders", "method": {"name": "r²SCAN", "program": "dft", "known_error": "On metals of V to Ni other than oxides and halides in our tests, it told rightly whether a magnet has a net moment or is an antiferromagnet in 82 of 96, made strong magnets' net moments 14% too large on average, and gave moments to 13 of 22 that have no magnetic order. Its competing phases and elements may have used any of our builds. Put on one zero, their energies agreed within 0.13 meV per atom in nine of ten, but about one magnetic run in fifty ended in another state."}, "notes": ["The moments are spins alone, and a site's is that within a sphere whose radius is about 0.4 of its atom's shortest bond.", "r²SCAN puts the magnetic metals Cr, Fe and Co too low in energy beside many of their compounds, so one that has been made can seem unstable, most of all where that element is among its competing phases.", "Plain r²SCAN's moments in the antiferromagnetic metals that we tested were about right where the measured ones are large, but 1 to 2 μB too high where those are about 2 μB or less. Plain r²SCAN also gives moments, small or large, to many metals that have no magnetic order."], "caution": "Some of these results are doubtful; see the notes after them.", "values": {"magnetic_order": "antiferromagnetic", "kind_of_order_is_decided_in_this_method": true, "net_moment_μB_per_formula_unit": 0.0, "site_moments_μB": {"Cr": [2.57, -2.57], "P": [0.09, -0.09, 0.0]}, "list_of_orders": [{"order": "the ground state's order (spins opposed in half of the Cr–Cr pairs at 3.99 Å and half at 5.72 Å)", "energy_meV_per_magnetic_atom": -5.9}, {"order": "spins opposed in 1/4 of the Cr–Cr pairs at 3.99 Å and 3/4 at 5.72 Å", "energy_meV_per_magnetic_atom": -3.8}, {"order": "parallel spins", "energy_meV_per_magnetic_atom": 0}, {"order": "spins opposed in none of the Cr–Cr pairs at 3.99 Å and all at 5.72 Å", "energy_meV_per_magnetic_atom": 36}, {"order": "spins opposed in all of the Cr–Cr pairs at 3.99 Å and half at 5.72 Å", "energy_meV_per_magnetic_atom": 94}]}, "structure": {"cell": {"a": 4.008, "c": 9.901}, "sites": [["Ca", "2a", 0, 0, 0], ["Cr", "2c", 0, 0.5, 0.25], ["Rh", "2d", 0, 0.5, 0.75], ["P", "4e", 0, 0, 0.3795]], "relaxed_in": "r²SCAN", "starting_structure": "a calculated one from the Alexandria database"}, "ground_state": {"method": "r²SCAN", "program": "dft", "energy_above_hull_meV_per_atom": 2}, "notes_on_the_results": {"notes": ["By their coarse meshes of k-points, the list's energies can be several meV off.", "Spins are opposed in half of the Cr–Cr pairs at 4.01 Å and in all at 5.67 Å. The spins form alternating (101) layers, 3.7 Å apart.", "This is the lowest state found from six collinear starts. The list's distances and energies, per Cr, are from rougher runs with fewer k-points, on the structure relaxed from parallel spins. With the two compared states relaxed and with the full k-points, this state lies 11.8 meV per Cr below parallel spins. The list leaves out the state without moments, which lies at +682.", "By our own fit to the orders' energies, the couplings compete. So a non-collinear order, which this search leaves out, is likely to be lower.", "In its magnetic order, a distortion strains the crystal by up to 0.3%, which is averaged out in the structure that is given."]}}